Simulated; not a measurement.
{"property": "capture of carriers at a defect's level", "host": "silicon", "formula": "Si", "space_group": "Fd-3m", "defect": "Sn on a site of Si next to an interstitial Cl", "symbol": "Sn_Si–Cl_i", "level": "(+1/0)", "series": ["Capture at the levels of Sn_Si–Cl_i in silicon", "Capture at the (+1/0) level of Sn_Si in silicon, alone and with a neighbouring defect", "Capture at the (+1/0) level of Cl_i in silicon, alone and with a neighbouring defect"], "method": "Every value is calculated by DFT, and not measured, in our plane-wave PAW DFT code. Each is under its method's name: the screened hybrid HSE06; DD-r²SCAN, which is r²SCAN with a share of 1/ε∞ = 0.089 of unscreened exact exchange; the middle-range hybrid HISS; or plain r²SCAN, whose gap is too narrow. The cell has 216 sites, on r²SCAN's lattice, with a shifted 2×2×2 k-mesh and smooth cutoffs centred on 390 eV (HSE06 and HISS) and 360 eV (DD-r²SCAN and r²SCAN). Each charge's start came from a search of many sites, shapes and spins in r²SCAN and HSE06, on an earlier build. HSE06 relaxed those starts. To find two states that a downhill path joins, one charge's structure is then given the other charge and relaxed. Each method relaxed both states at those spins, and followed each along the line through the minima, with closed shells kept unpolarised. Lower electronic states were searched for at both minima's structures, and not at the other points. The points take a looser SCF tolerance than the default, which moved a test's energy by under 0.2 meV. Where the carrier leaves its orbital on the defect, the difference of the two curves is extended as a straight line. Levels have Kumagai and Oba's correction (Phys. Rev. B 89, 195205), and count from that method's own band edges. Cross-sections follow Alkauskas, Yan and Van de Walle (Phys. Rev. B 90, 075202), on each method's anharmonic curves. All take HSE06's electron–phonon coupling with the bands within 26 meV of the edge, uncorrected for the cell's charge, and a point charge's Sommerfeld factor at HSE06's harmonic mean mass. That analysis is by our own code. There is no spin–orbit coupling, dispersion term, vibrational entropy or narrowing of the gap by vibrations.", "lab_check": {"result": "This kind missed most of the marks that were set before it was compared with measurements. Only its levels passed. The figures are HSE06's, mostly for Si, Ge and GaN, and no gate oxide or silicon nitride was checked.", "levels": "Passed in HSE06 and DD-r²SCAN, and missed in the other two. 55 of 57 were found, and missed by 0.13 eV on average (10% of the gap), and by up to 0.67. DD-r²SCAN's missed by 0.13, HISS's by 0.18 and r²SCAN's by 0.28. Differences within a host missed by 0.14 eV, which is 90% of their mean size, though those over 0.2 eV had the right sign in 93% of pairs. The only three in oxides (Ga₂O₃ and ZnO) were all about 0.4 eV too shallow (34 to 71% of their depth). HSE06's gaps of GaN and AlN are 8% too narrow, and the other hybrids' 5 to 16% too wide. Oxides' gaps may be further off.", "relaxation_energies": "Missed. 20 were too large by 0.17 eV on average (53% of the measured mean), as an offset and not a factor, and the other hybrids' were larger still. In GaN about 0.07 eV of that comes from how the measured ones are defined. Changes within a host were good to 28%, and those over 0.1 eV had the right sign in 96% of pairs. Ten phonon energies were 37% too low, largely as they leave out the ions beyond the cell.", "light": "Missed. All 16 energies were too low, by 0.45 eV on average (17%; DD-r²SCAN's missed by 12% and HISS's by 11%) and by up to 1.3 in ZnO, though changes over 0.2 eV within a host all had the right sign. Ten widths in GaN were within 11% on average, but their order was unreliable.", "cross_sections": "Missed badly. 30 of 44 got a value. The 16 that release under three times their relaxation energy were off by a median factor of 10, and by up to 10⁵. The other 14 were off by a median factor of about 6,000, and by up to 10¹⁰ or more, nearly all too low, as were all 7 at attractive centres.", "barriers": "Missed. The cross-sections' own had a value for only 11, which missed by 0.02 eV on average, or as much as their size. Of the 16 classical barriers on the curves, 8 were under 0.1 eV, and the rest were 0.12 to 2.3 eV. So a high barrier or a small cross-section here doesn't show that the real capture is slow."}, "known_error": "A random sample, of 69 levels of 25 defects, was repeated in HSE06 in a cell about twice as large, at one k-point. In gaps over 2 eV the levels moved by 0.3% of the gap on average, the relaxation energies by 1.5% of their mean and the barriers by 5% of theirs. In narrower gaps those were 1.3%, 7% and 27%, the last mostly in a few cases. Cross-sections typically moved under twofold, but at worst by over 10⁵ (in Ge). By the later, fuller set of those repeats, about one in nine distances between the minima, and one in seven Huang–Rhys factors, moved by 10% or more. Searching 26 crossings in all coordinates changed their barriers by about 20% of their mean, and lowered 5 by over 0.1 eV. In a small cell, VASP's HSE06 repeated 172 sums of the two relaxation energies to 0.3% of their mean in the wider gaps, and to 0.5% in the narrower. In one more it ended in another electronic state, and was 55% higher. A barrier that rests on an extended curve is rough. Searching 61 defects again, with three times the random moves, found a lower state at 7 of their 183 stable charges (4%).", "definitions": "Q is the mass-weighted distance along the straight line from the higher charge's minimum (x = 0) to the lower's (x = 1). A charge's relaxation energy is its energy at the other's structure above its own minimum. Its phonon energy is from the cell's curvature along Q about that minimum, and its Huang–Rhys factor counts the phonons in its relaxation. A barrier on the curves is the least classical energy at which the two states meet, with the carrier at its band's edge. Tunnelling or a crossing off the line can make a real activation energy far lower, and a repulsive centre's field adds to it. Marcus's is (released − λ)²/4λ, for the mean relaxation energy λ, where the two are within twofold. A capture is inverted if it releases more than the final charge's relaxation energy. Light's energies are vertical ones, between the level and that band's edge. They're given where they lie in the gap and both charges keep the carrier on the defect, and don't show that it glows. A width is at half height, for a Gaussian. It takes one vibration along the line for all those in the cell, and so is narrower than they would give wherever soft and stiff ones both take part. A cross-section is for direct capture by many phonons alone, into one final structure, and is the coefficient over √(3kT/m), with the density-of-states mass. It leaves out capture through excited or hydrogen-like states, other vibrations, Auger capture and light, so a real one can be far larger. The carrier is taken to be in its band, though many oxides trap holes by themselves. A host's atom between the sites, with an empty site beside it, has sometimes just swung aside by about 1 Å, with its bonds whole. A small v is a vacancy.", "notes_with_values_in_HSE06_unless_they_name_another_method": ["Some of these results are doubtful; see the notes after them."], "band_gap_eV": {"HSE06": 1.14, "DD-r²SCAN": 1.15, "HISS": 1.42, "r²SCAN": 0.77}, "level_above_valence_band_eV": {"HSE06": 1.09, "DD-r²SCAN": 1.04, "HISS": 1.37}, "distance_between_the_minima_u½Å": {"HSE06": 1.22, "DD-r²SCAN": 1.49, "HISS": 4.36}, "longest_move_of_an_atom_Å": {"HSE06": 0.15, "DD-r²SCAN": 0.2, "HISS": 0.61}, "states": [{"charge": 1, "net_spin_μB": 0, "structure_in_HSE06": "One Sn lies on a 4-fold site of Si, with 4 Si at 2.50 to 2.54 Å. One Cl lies between the sites, with 2 Si at 2.14 to 2.15 Å. Those two atoms are 3.33 Å apart. Of the host's other atoms, these have drawn apart: Si–Si from 2.36 to 3.94 Å.", "relaxation_energy_eV": {"HSE06": 0.09, "DD-r²SCAN": 0.14, "HISS": 0.25}, "phonon_energy_meV": {"HSE06": 23, "DD-r²SCAN": 24, "HISS": 14}, "Huang_Rhys_factor": {"HSE06": 3.7, "DD-r²SCAN": 5.7, "HISS": 18.0}}, {"charge": 0, "net_spin_μB": 1, "structure_in_HSE06": "One Sn lies on a 4-fold site of Si, with 4 Si at 2.51 to 2.54 Å. One Cl lies between the sites, with 2 Si at 2.14 to 2.22 Å. Those two atoms are 3.39 Å apart. Of the host's other atoms, these have drawn apart: Si–Si from 2.36 to 4.07 Å.", "relaxation_is_a_rough_one_from_an_extended_curve_in": "HSE06, DD-r²SCAN and HISS", "relaxation_energy_eV": {"HSE06": 0.03, "DD-r²SCAN": 0.04, "HISS": 0.09}, "phonon_energy_meV": {"HSE06": 11, "DD-r²SCAN": 13, "HISS": 11}, "Huang_Rhys_factor": {"HSE06": 2.4, "DD-r²SCAN": 3.1, "HISS": 8.3}}], "electron_capture": {"reaction": "Sn_Si–Cl_i(+1) + e⁻ → Sn_Si–Cl_i(0)", "centre": "attractive", "energy_released_eV": {"HSE06": 0.05, "DD-r²SCAN": 0.11, "HISS": 0.05}, "barrier_rests_on_an_extended_curve_in": "HSE06, DD-r²SCAN and HISS", "barrier_on_the_curves_eV": {"HSE06": 0.01, "DD-r²SCAN": 0.05, "HISS": 0.01}, "absorbed_light_that_frees_the_carrier_eV": {"HSE06": 0.13, "DD-r²SCAN": 0.24, "HISS": 0.3}, "doubts_on_the_cross_section": "A value over 1.3e-13 cm² passes what s-wave scattering allows at 300 K, so it only shows that the capture is very fast.", "direct_multiphonon_cross_section_at_300_K_cm²": {"HSE06": 1.9e-12, "DD-r²SCAN": 9.8e-13}, "its_range_among_the_hybrids_in_decades": 0.3, "in_HSE06": {"coupling_eV_per_u½Å": 0.078, "coupling_taken_at": "Sn_Si–Cl_i(0)", "Sommerfeld_factor_at_300_K": 7.4, "coefficient_at_300_K_cm³_per_s": 4e-05, "cross_section_cm²": {"150 K": 3.9e-12, "450 K": 1.2e-12}, "its_activation_energy_near_300_K_eV": -0.03}}, "hole_capture": {"reaction": "Sn_Si–Cl_i(0) + h⁺ → Sn_Si–Cl_i(+1)", "centre": "neutral", "energy_released_eV": {"HSE06": 1.09, "DD-r²SCAN": 1.04, "HISS": 1.37}, "barrier_rests_on_an_extended_curve_in": "HSE06, DD-r²SCAN and HISS", "barrier_on_the_curves_eV": {"HSE06": "1.0 to 2.0, by where the extension begins", "DD-r²SCAN": "0.7 to 1.3, by where the extension begins", "HISS": "over 2.5"}, "emitted_light_eV": {"HSE06": 1.01, "DD-r²SCAN": 0.9, "HISS": 1.12}, "its_width_at_0_K_eV": {"HSE06": 0.14, "DD-r²SCAN": 0.17, "HISS": 0.11}, "no_cross_section": "The curves give none."}, "agreement_between_methods": {"the_level_lies": {"in the gap's upper half": "HSE06, DD-r²SCAN and HISS"}, "the_electron's_capture_is": {"inverted": "HSE06 and DD-r²SCAN", "not inverted": "HISS"}, "the_hole's_capture_is": {"inverted": "HSE06, DD-r²SCAN and HISS"}, "range_of_λ_among_the_hybrids_as_percent_of_its_mean": 110}, "atoms_in_HSE06": {"orbital_that_takes_the_carrier": "By Löwdin's projections at x = 0.5 and one k-point, which can make like atoms differ, it has 11% on Si1 (mostly p) and 6% on Si2 (mostly p), and 30% on the half of the atoms that is furthest from the defect.", "bonds_and_near_distances_that_change_most_Å_from_+1_to_0": ["Cl1–Si1 2.137 → 2.225", "Si7–Si8 2.393 → 2.377", "Si7–Si11 2.372 → 2.359", "Si12–Si9 2.363 → 2.353", "Si9–Si10 2.375 → 2.366", "Cl1–Si2 2.154 → 2.144"], "columns": "atom | place at x = 0, in Å from the defect's middle | move to x = 1, in Å | moments at x = 0 and 1, in μB", "nearest_atoms": ["Sn1 | -0.81 0.36 1.41 | 0.01 0.01 -0.02 | 0.00 0.01", "Cl1 | 0.81 -0.36 -1.41 | 0.09 -0.04 -0.03 | 0.00 0.01", "Si1 | 2.51 0.84 -1.92 | 0.09 0.09 -0.09 | 0.00 0.14", "Si2 | 0.32 -1.60 0.27 | 0.01 0.02 -0.02 | 0.00 0.04", "Si3 | -2.25 -1.15 2.80 | 0.02 0.01 -0.02 | 0.00 0.00", "Si4 | 0.80 1.82 2.71 | 0.00 0.01 0.00 | 0.00 0.01", "Si5 | -2.08 1.79 -0.25 | -0.01 0.01 0.00 | 0.00 0.00", "Si6 | -0.89 -2.63 -1.46 | 0.01 0.01 -0.01 | 0.00 0.01", "Si7 | 0.76 1.96 -3.07 | -0.03 -0.01 0.01 | 0.00 0.04", "Si8 | -0.64 0.39 -4.20 | -0.01 0.00 0.00 | 0.00 0.01", "Si9 | 3.57 -0.96 -2.97 | 0.01 -0.01 -0.01 | 0.00 0.04", "Si10 | 2.04 -2.31 -4.18 | 0.01 -0.01 0.00 | 0.00 0.01", "Si11 | -0.62 3.12 -1.54 | -0.01 0.00 0.00 | 0.00 0.01", "Si12 | 4.79 -2.33 -1.49 | -0.01 0.00 -0.01 | 0.00 0.01"]}, "curves_in_HSE06": {"columns": "x | Q in u½Å | the cell's energy in eV above its own minimum, of Sn_Si–Cl_i(+1) | of Sn_Si–Cl_i(0). Brackets mark a point that the curve leaves out, as one charge's electrons are changing their state there or before it, and a dash one that wasn't obtained.", "points": ["-4.73 | -5.75 | 2.582 | (2.635)", "-3.53 | -4.29 | 1.407 | (1.471)", "-2.40 | -2.93 | 0.623 | (0.690)", "-1.25 | -1.52 | 0.158 | (0.218)", "0.00 | 0.00 | 0.000 | (0.023)", "0.25 | 0.30 | 0.006 | 0.011", "0.50 | 0.61 | 0.022 | 0.005", "0.75 | 0.91 | 0.049 | 0.001", "1.00 | 1.22 | 0.085 | 0.000", "2.95 | 3.58 | 0.638 | 0.129", "4.89 | 5.95 | (1.548) | 0.685", "6.29 | 7.65 | – | 1.402", "7.97 | 9.69 | – | 2.556"]}, "host_crystal": {"primitive_cell_Å": ["0.0000 2.7221 -2.7221", "-2.7221 -2.7221 0.0000", "0.0000 2.7221 2.7221"], "supercell_matrix": [[-3, -6, -3], [-3, 0, 3], [-3, 0, -3]], "nearest_image_Å": 16.3, "means_over_directions_in_HSE06": {"optical_permittivity": 11.22, "static_permittivity": 11.2}, "masses_of_one_band_and_valley_in_HSE06": {"electron": {"density_of_states": 0.32, "harmonic_mean": 0.26}, "hole": {"density_of_states": 0.57, "harmonic_mean": 0.22}}}, "notes_on_the_results": {"notes_with_values_in_HSE06_unless_they_name_another_method": ["In the search for starts this pair at +1 and 0 lay above its separated parts at every Fermi level, so there it isn't bound, and would last only while they can't move.", "In HSE06 the carrier's orbital reaches across much of the cell, so its values may depend on the cell's size.", "In DD-r²SCAN the range of the hole's barrier includes an extension from a point at which two orbitals seem to mix, which tends to be too high.", "In HISS an atom ended over 0.25 Å from its start, so the values are for another structure than HSE06's.", "In HISS an atom moves by over 0.6 Å, so one straight vibration describes the change only roughly.", "In r²SCAN a carrier spread over the cell on relaxing, so there are no values."]}, "run_times": ["HSE06 relaxation and search for lower electronic states in our DFT code, 3 runs (217 atoms): 41 to 76 s each on one H100.", "HSE06 in our DFT code: both charges' relaxations, the points of both curves, and the searches for lower electronic states (217 atoms): 376 s on one H100.", "HSE06 relaxation of the perfect supercell, and band edges in the primitive cell, in our DFT code (216 atoms): 16 s on one H200.", "HSE06 electron–phonon couplings with the band edges in our DFT code (217 atoms): 261 s on one H100.", "DD-r²SCAN in our DFT code: both charges' relaxations, the points of both curves, and the searches for lower electronic states (217 atoms): 454 s on one H100.", "DD-r²SCAN relaxation of the perfect supercell, and band edges in the primitive cell, in our DFT code (216 atoms): 19 s on one H200.", "HISS in our DFT code: both charges' relaxations, the points of both curves, and the searches for lower electronic states (217 atoms): 497 s on one H100.", "HISS relaxation of the perfect supercell, and band edges in the primitive cell, in our DFT code (216 atoms): 29 s on one H200.", "r²SCAN in our DFT code: both charges' relaxations, the points of both curves, and the searches for lower electronic states (217 atoms): 5,154 s on 32 vCPUs (Intel Xeon Platinum 8259CL).", "r²SCAN relaxation of the perfect supercell, and band edges in the primitive cell, in our DFT code (216 atoms): 34 s on 32 vCPUs (AMD EPYC)."]}